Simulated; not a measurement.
{"formula": "Ca4PuS5", "space_group": "I4/mmm", "property": "Bader charges", "method": {"name": "r²SCAN, with Bader's analysis of the density", "program": "our DFT code", "known_error": "In our tests on over 100 crystals, our DFT code's and VASP's mean charges of an element differed by 0.01 e in the median, and by about 0.3 e at most, in perchlorates, where our DFT code's match a calculation with all the electrons."}, "notes": ["Sites are numbered by element in the order of the structure's list, and are given only where an element's atoms differ by 0.05 e or more.", "A Bader charge is not an oxidation state: in a salt it's usually smaller, and in an alloy it also counts how the atoms share the space.", "Our own script averages the atoms' charges, and gives any maximum of the density on a bond between two like atoms of a non-metal or metalloid to those atoms.", "Electrons between the atoms, as in an electride, count as an atom's unless the density has a maximum there.", "The values leave out spin–orbit coupling.", "The remaining notes are on the crystal's structure and ground state.", "A partly filled 5f shell has several states in r²SCAN, and a calculation can end in one that is up to 0.1 eV per atom above the lowest, with another gap and another ranking of the magnetic orders. In our tests, r²SCAN's volumes for metals with moments on plutonium ran from 6% too small to 10% too large.", "The ground state's moments on plutonium are the spins alone, without the orbital moments that spin–orbit coupling brings. The real moments on plutonium, and their order, may be quite different, and in many such metals they vanish.", "DFT can miss strong correlation in the 5f bands of plutonium, so the real states at the Fermi level may be quite different.", "r²SCAN can give a metal moments that are too large, or that the real one lacks, and can choose the wrong order."], "caution": "The crystal's structure or ground state is in some doubt; see the notes after the results.", "values": {"mean_charges_e": {"Ca": 1.51, "Pu": 1.52, "S": -1.51}, "charges_of_unlike_sites_e": {"S1": -1.47, "S2": -1.51, "S3": -1.52}, "mean_basin_volumes_Å3": {"Ca": 13.3, "Pu": 21.8, "S": 31.2}}, "structure": {"cell": {"a": 4.021, "c": 28.596}, "sites": [["Ca", "4e", 0, 0, 0.2004], ["Ca", "4e", 0, 0, 0.3992], ["Pu", "2a", 0, 0, 0], ["S", "2b", 0, 0, 0.5], ["S", "4e", 0, 0, 0.1008], ["S", "4e", 0, 0, 0.2999]], "relaxed_in": "r²SCAN", "starting_structure": "a calculated one from the Alexandria database"}, "ground_state": {"method": "r²SCAN", "program": "our DFT code", "energy_above_hull_meV_per_atom": 22, "magnetic_order": "antiferromagnetic", "kind_of_order_is_decided_in_this_method": false}, "notes_on_the_results": {"notes": ["The remaining notes are on the crystal's structure and ground state.", "The magnetic order is undecided, since the lowest states are too close to rank with confidence.", "Spin–orbit coupling takes the ground state's density of states at the Fermi level from 0.17 to 0.56 per eV per atom. So large a change may come from a sharp peak, and is then unreliable."]}, "run_times": {"this_property": ["Our DFT code, r²SCAN single point with Bader charges (20 atoms, 200 k-points, spin-polarised): 39 s on 16 vCPUs (Intel Xeon)."]}}